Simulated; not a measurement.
{"material": "A free film of β (C2/m) Ga2O3 with (-201) faces, 6 layers of cations thick, in a 2×1 cell, at its crystal's own lattice, with 2 × (O replaced by 2 F) on each face of the cell", "series": ["A free film of β (C2/m) Ga2O3 with (-201) faces, 6 layers of cations thick, in a 2×1 cell, at its crystal's own lattice, with both faces ended alike. What changes is the ending.", "A free film of β (C2/m) Ga2O3 with (-201) faces, 6 layers of cations thick, in a 2×1 cell, at its crystal's own lattice, with n × (O replaced by 2 F) on each face of the cell. What changes is the number n."], "method": "Plane-wave PAW DFT in VASP 6.6.1, with static nuclei and a 600 eV cutoff, on a neutral periodic film of Ga24O32F8 with 14 Å of vacuum and a dipole correction. It was cut from the crystal's r²SCAN+rVV10 structure (indexed on a cell of 12.246, 3.042 and 5.813 Å at 90.0°, 103.8° and 90.0°), with a face of 6.084 × 7.527 Å at 78.3°. Energies are on a 2×2 k-mesh that is shifted off Γ. Levels are on a 3×2 one with Γ, which can miss a band's edge, and so are HSE06's energies, as differences from r²SCAN+rVV10's. One-shot HSE06 is HSE06's energy and levels on r²SCAN+rVV10's orbitals, without self-consistency. There is no vibrational energy, substrate or electrode. The learned potential PET-MAD, with an electrostatic term of ours, relaxed 775 arrangements of a face on 2 cuts of the crystal, with the inside held, and then 29 whole films. With its steps, r²SCAN+rVV10 relaxed 1 structure. No larger cell was searched, and no other phase unless the film fell into it. Its cations were cut only as they can be in the face's smallest cell. Every atom was free, with no symmetry. The other functionals' values are single points on that structure and on its crystal's. By our own marks, a film keeps its phase if at most a twentieth of its middle layers' bonds break, as few are new, and as vectors they lie within 0.35 Å of the crystal's on average. A bond that moves by over 1.2 Å counts as broken.", "known_errors": ["We have no measured energy for this sort of ending.", "The crystals' ionisation energies in HSE06, one-shot or self-consistent, against 9 from photoemission on oxides and GaN: 7% off on average (our mark is 10%), and 3 are too large in size; the changes between them are 71% off (mark 50%), and 24 of 27 go the right way. This missed our marks.", "A search with twice the effort, from another seed, found a lower form, by over 0.02 J/m², in 3 of 34 films with an ending or moved ions that keep their phase. The largest gain was 0.09 J/m², or 8% of their mean surface energy.", "The records give the forms so found, but a film with no such start may have missed as much.", "In PBEsol, Quantum ESPRESSO's energies for each area differ from VASP's by 1.1% on average, in 82 of our bare films.", "On average over the 11 of our bare Ga2O3 films that had both, one-shot HSE06 differs from self-consistent HSE06 by 0.3% in the energy for each area, +0.09 eV (+1.2%) in the ionisation energy and +0.02 eV (+0.5%) in the gap."], "thickness_at_the_crystal's_density_nm": 1.41, "r²SCAN+rVV10_phase": "Of the 56 bonds that its middle has as cut, it has broken 0, and it has made 0 new. As vectors they lie 0.03 Å from the crystal's. The coordination there is 4.9. So it keeps its phase.", "energies": {"about": "The film's energy over that of its crystal and the gases, for the area of its two faces, so it's their mean. The cell takes up 8 HF and gives off 4 H2O, as free molecules at 0 K.", "surface_energy_J_per_m2": {"r²SCAN+rVV10": -0.096, "r²SCAN": -0.271, "PBEsol": -0.182, "LDA": -0.167, "one-shot HSE06": -0.24}, "the_compound's_usual_phase": "β (C2/m)", "the_film's_energy_over_that_phase's_crystal_and_the_gases_meV_per_cation": {"r²SCAN+rVV10": -22.4, "r²SCAN": -63.3, "PBEsol": -42.5, "LDA": -38.9, "one-shot HSE06": -55.9}, "coverage": "4.46 × (O replaced by 2 F) per nm²", "energy_of_the_change_from_the_bare_film_eV": {"for": "each (O replaced by 2 F)", "r²SCAN+rVV10": -1.941, "r²SCAN": -1.891, "PBEsol": -1.535, "LDA": -1.738, "one-shot HSE06": -1.66, "methods_agree_on_the_sign": "yes"}}, "r²SCAN+rVV10_stress": {"about": "The film's stress beyond its crystal's, as the mean of its two faces. It's positive where a face would shrink, and x is along the cell's first axis.", "surface_stress_N_per_m": {"xx": 3.8, "yy": 0.79, "xy": 0.01}}, "levels_eV": {"the_top's_vacuum_over_the_bottom's": {"r²SCAN+rVV10": 0.0, "r²SCAN": 0.0, "PBEsol": 0.0, "LDA": 0.0}, "about_the_edges": "Against the vacuum beside each face. The film's own edges are its last filled and first empty levels, wherever in the film they lie. The crystal's edges are those of the bulk, placed by the mean potential at the middle layers' cations, so they leave out surface states and confinement.", "the_film's_own_edges": {"r²SCAN+rVV10": {"top": {"ionisation_energy": 8.53, "electron_affinity": 5.29}, "bottom": {"ionisation_energy": 8.53, "electron_affinity": 5.29}, "gap": 3.24}, "one-shot HSE06": {"top": {"ionisation_energy": 9.38, "electron_affinity": 4.98}, "bottom": {"ionisation_energy": 9.38, "electron_affinity": 4.98}, "gap": 4.41}}, "the_crystal's_edges": {"r²SCAN+rVV10": {"top": {"ionisation_energy": 8.52, "electron_affinity": 5.57}, "bottom": {"ionisation_energy": 8.52, "electron_affinity": 5.57}, "gap": 2.94}, "one-shot HSE06": {"top": {"ionisation_energy": 9.36, "electron_affinity": 5.24}, "bottom": {"ionisation_energy": 9.36, "electron_affinity": 5.24}, "gap": 4.12}}, "change_in_the_crystal's_ionisation_energy_from_the_bare_film_as_the_faces'_mean": {"r²SCAN+rVV10": 0.2, "one-shot HSE06": 0.19, "methods_agree_on_the_sign": "yes"}}, "r²SCAN+rVV10_structure": {"about": "Coordinations are Hoppe's effective ones, with their weighted bond lengths. An anion's charge is Bader's, with its hydrogens'. A face's anions are those down to 1.2 Å under its outer layer of cations.", "space_group_within_0.05_A": "C2/m", "its_cut_leaves_two_like_faces": true, "the_crystal": {"coordination": 4.9, "bond_A": 1.931, "bader_charge_e": 1.96, "anions": ["8 O on 3 cations at 1.89 Å, -1.30 e", "4 O on 4 cations at 2.01 Å, -1.31 e"]}, "layers_of_cations_from_the_top": {"coordination": [5.3, 4.8, 4.9, 4.9, 4.8, 5.3], "bond_A": [1.956, 1.911, 1.934, 1.934, 1.911, 1.956], "bader_charge_e": [2.01, 1.97, 1.95, 1.95, 1.97, 2.01]}, "each_face's_anions_and_any_foreign_ones_inside": {"top": ["2 F on 2 cations at 1.99 Å, -0.74 e", "2 F on 3 cations at 2.08 Å, -0.77 e", "4 O on 3 cations at 1.90 Å, -1.28 e"], "bottom": ["2 F on 2 cations at 1.99 Å, -0.74 e", "2 F on 3 cations at 2.08 Å, -0.77 e", "4 O on 3 cations at 1.90 Å, -1.28 e"]}, "cell_A": [[6.084, 0.0, 0.0], [1.521, 7.371, 0.0], [0.0, 0.0, 29.7]], "fractional_positions": {"F": "0.0511 0.8044 0.7636; 0.5511 0.8044 0.7636; 0.4299 0.2886 0.6905; 0.9299 0.2886 0.6905; 0.9712 0.1182 0.3095; 0.4712 0.1182 0.3095; 0.3498 0.6022 0.2364; 0.8498 0.6022 0.2364", "Ga": "0.3174 0.7388 0.7234; 0.8174 0.7388 0.7234; 0.4909 0.0442 0.6594; 0.9909 0.0442 0.6594; 0.1452 0.4271 0.6557; 0.6452 0.4271 0.6557; 0.3179 0.7359 0.5962; 0.8179 0.7359 0.5962; 0.2005 0.2054 0.5620; 0.7005 0.2054 0.5620; 0.3720 0.5184 0.5004; 0.8720 0.5184 0.5004; 0.0294 0.8880 0.4996; 0.5294 0.8880 0.4996; 0.7011 0.2010 0.4380; 0.2011 0.2010 0.4380; 0.0832 0.6707 0.4038; 0.5832 0.6707 0.4038; 0.7558 0.9795 0.3443; 0.2558 0.9795 0.3443; 0.9100 0.3624 0.3406; 0.4100 0.3624 0.3406; 0.0836 0.6679 0.2766; 0.5836 0.6679 0.2766", "O": "0.1012 0.6035 0.7009; 0.6012 0.6035 0.7009; 0.7632 0.9554 0.6910; 0.2632 0.9554 0.6910; 0.2053 0.1867 0.6252; 0.7053 0.1867 0.6252; 0.8751 0.5075 0.6213; 0.3750 0.5075 0.6213; 0.0391 0.8510 0.6154; 0.5391 0.8510 0.6154; 0.9796 0.0886 0.5422; 0.4796 0.0886 0.5422; 0.1441 0.4301 0.5350; 0.6441 0.4301 0.5350; 0.8125 0.7567 0.5337; 0.3125 0.7567 0.5337; 0.0890 0.6498 0.4663; 0.5890 0.6498 0.4663; 0.7573 0.9764 0.4650; 0.2573 0.9763 0.4650; 0.9219 0.3178 0.4578; 0.4219 0.3178 0.4578; 0.3620 0.5555 0.3846; 0.8620 0.5555 0.3846; 0.5260 0.8991 0.3787; 0.0260 0.8991 0.3787; 0.1959 0.2199 0.3748; 0.6960 0.2199 0.3748; 0.1378 0.4513 0.3091; 0.6378 0.4513 0.3091; 0.7998 0.8032 0.2991; 0.2998 0.8032 0.2991"}}, "run_times": ["a crystal's r²SCAN+rVV10 relaxation in VASP, with steps from PET-MAD (10 atoms): 616 s on 16 vCPUs (AMD EPYC).", "a search of the faces with the learned potential PET-MAD, 6 runs (30 to 64 atoms): 102 to 245 s each on 16 vCPUs (AMD EPYC).", "a film's r²SCAN+rVV10 relaxation in VASP, with steps from PET-MAD (30 atoms): 1,160 s on 16 vCPUs (Intel Xeon).", "a film's r²SCAN+rVV10 relaxation in VASP, with steps from PET-MAD (64 atoms): 934 s on 32 vCPUs (Intel Xeon).", "relaxations with the learned potential PET-MAD, 2 runs (64 atoms): 28 to 68 s each on 8 vCPUs (AMD EPYC).", "a film's single points in VASP, in r²SCAN+rVV10, r²SCAN, PBEsol and the LDA, with Bader's charges by critic2 (64 atoms): 1,162 s on 32 vCPUs (AMD EPYC).", "a film's one-shot HSE06 single point in VASP, after one in r²SCAN+rVV10 (64 atoms): 1,136 s on 32 vCPUs (AMD EPYC).", "a crystal's single points in VASP, in r²SCAN+rVV10, r²SCAN, PBEsol and the LDA, with Bader's charges by critic2, 2 runs (10 to 20 atoms): 281 to 570 s each on 16 vCPUs (AMD EPYC, Intel Xeon).", "a crystal's one-shot HSE06 single point in VASP, after one in r²SCAN+rVV10, 3 runs (10 to 20 atoms): 211 to 609 s each on 16 vCPUs (AMD EPYC, Intel Xeon).", "a film's single points in VASP, in r²SCAN+rVV10, r²SCAN, PBEsol and the LDA, with Bader's charges by critic2 (30 atoms): 724 s on 16 vCPUs (AMD EPYC).", "a film's one-shot HSE06 single point in VASP, after one in r²SCAN+rVV10 (30 atoms): 759 s on 16 vCPUs (AMD EPYC).", "a crystal's single points in VASP, in r²SCAN+rVV10, r²SCAN, PBEsol and the LDA, with Bader's charges by critic2 (10 atoms): 376 s on 8 vCPUs (Intel Xeon).", "a molecule's r²SCAN+rVV10 relaxation in VASP, and its single points in the other functionals, 2 runs (2 to 3 atoms): 457 to 496 s each on 16 vCPUs (AMD EPYC)."]}